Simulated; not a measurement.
{"formula": "Zn2GeO4", "space_group": "R-3", "property": "relaxed structure and ground state", "method": {"name": "vdW-DF-cx", "program": "VASP 6.6.1", "in_general": "The crystal is relaxed with density functional theory in VASP, a plane-wave PAW code, using vdW-DF-cx, a nonlocal van der Waals functional, with spin. DFT starts from a learned potential's guess (PET-MAD or PET-OMat) where that lies near the starting structure, and from the starting structure too where the guess goes far. A few collinear magnetic orders are tried wherever a moment survives, and the relaxation keeps the starting symmetry unless such an order lowers it. All this is at 0 K, for perfectly ordered crystals, without zero-point energy, spin–orbit coupling or a Hubbard U. VASP gives the energies, forces and stresses, and our own optimiser moves the atoms and the cell, with the stress corrected for the finite cutoff."}, "structure": {"cell": {"a": 14.279, "c": 9.539}, "sites": [["Zn", "18f", 0.0233, 0.2125, 0.0844], ["Zn", "18f", 0.0263, 0.2164, 0.4173], ["Ge", "18f", 0.0213, 0.2154, 0.7498], ["O", "18f", 0.0028, 0.3286, 0.7482], ["O", "18f", 0.086, 0.2097, 0.9042], ["O", "18f", 0.0897, 0.2115, 0.5971], ["O", "18f", 0.1025, 0.2144, 0.2502]], "relaxed_in": "vdW-DF-cx", "starting_structure": "a measured one from the Crystallography Open Database", "before_relaxation": {"space_group": "R-3", "cell": {"a": 14.27, "c": 9.581}, "sites": [["Zn", "18f", 0.021, 0.215, 0.083], ["Zn", "18f", 0.021, 0.215, 0.417], ["Ge", "18f", 0.021, 0.215, 0.75], ["O", "18f", 0.001, 0.329, 0.75], ["O", "18f", 0.091, 0.221, 0.904], ["O", "18f", 0.091, 0.222, 0.597], ["O", "18f", 0.109, 0.223, 0.25]]}}, "values": {"volume_Å3_per_atom": 13.37, "density_g_per_cm3": 4.75, "formation_energy_eV_per_atom": -1.618, "band_gap_eV": 2.12, "least_direct_gap_eV": 2.12, "magnetic_order": "none"}, "measured": ["Measured at an unlisted temperature: a = 14.270 Å and c = 9.581 Å (Soviet Physics Crystallography 15, 387, 1970; COD 9014631). The relaxed volume is 0.3% smaller. In the measured cell, the relaxed fractional coordinates put every atom within 0.15 Å of its measured place."], "notes_on_the_results": {"notes": ["Relaxed Zn₂GeO₄: space group R-3, 42 atoms in the primitive cell, 13.37 Å³ per atom, 4.75 g/cm³", "Neighbours: Zn1 and Zn2 have 4 O at 1.94 to 1.98 Å [ZnO₄ tetrahedron, angles 101 to 117°]. Ge has 4 O (2 at 1.76 and 2 at 1.77 Å) [GeO₄ tetrahedron, angles 104 to 112°]. O1, O2, O3 and O4 have 1 Ge at 1.76 to 1.77 Å and 2 Zn at 1.94 to 1.98 Å. The shortest Zn–Ge distance is 3.17 Å and Zn–Zn 3.18 Å.", "DFT ends in this structure both from the starting structure and from a learned potential's guess.", "Formation energy: −1.618 eV per atom, from hcp Zn (space group P6_3/mmc), Ge (space group Fd-3m) and O₂ molecules.", "Magnetism: no moments survive from a start with parallel spins.", "Band gap (vdW-DF-cx): 2.12 eV, direct, at Γ."]}, "run_times": {"this_calculation": ["The learned potential PET-MAD, first guess at the structure, which DFT may not use (42 atoms): 16 s on 4 vCPUs (AMD EPYC).", "VASP, vdW-DF-cx single point, 3 runs (42 atoms): from 3.0 min (2×2×2 k-mesh, spin-polarised, light settings) to 5.7 min (54 k-points) on 32 vCPUs, summing to 12 min.", "The learned potential PET-OMat, finite-difference Hessian to precondition DFT's relaxation, 2 runs (42 atoms): 13 to 15 s each on 4 vCPUs (Intel Xeon).", "VASP, vdW-DF-cx relaxation, 2 runs (42 atoms, 2×2×2 k-mesh): 9.3 min (8 steps) and 16 min (9 steps) on 32 vCPUs.", "VASP, vdW-DF-cx single point with band energies (42 atoms, 3×3×3 k-mesh, bands at 50 k-points): 17 min on 32 vCPUs (AMD EPYC).", "Together these used 29 vCPU-hours."]}}